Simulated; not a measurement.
{"formula": "LaGdO2Te", "space_group": "I4mm", "property": "relaxed structure and formation energy", "method": {"name": "r²SCAN", "program": "dft", "known_error": "On oxides and halides in our tests, it missed measured formation enthalpies by 0.07 eV per atom and volumes by 1% on average. Its competing phases and elements may have used any of our builds. Put on one zero, their energies agreed within 0.13 meV per atom in nine of ten, but about one magnetic run in fifty ended in another state."}, "notes": ["A learned potential took the relaxation's first steps, and DFT finished it. No distortion of lower symmetry was looked for, except any that an order of spins or orbitals brings, so the crystal may be unstable against one.", "The values with spin–orbit coupling rest on a further run, with no atom moved and the spins started along c. All the others leave it out.", "The hull is built from a list of measured and predicted phases of these elements, in the same method. Most of those were relaxed by a learned potential and then loosely by DFT, which in a few left the potential's cell as it was.", "Our list of phases has no other structure of this formula, so none was compared.", "Its gap is called direct or indirect in the zone of the magnetic cell, which is twice as large as the crystal's primitive cell and folds its bands.", "The gap in r²SCAN is typically 20 to 30% too narrow, by our tests.", "With spin–orbit coupling a gap in r²SCAN is usually too narrow, so it needn't be nearer the real one than the gap without.", "r²SCAN can choose the wrong magnetic order, or give one to a crystal that really has none."], "structure": {"cell": {"a": 4.045, "c": 12.91}, "sites": [["La", "2a", 0, 0, 0], ["Gd", "2a", 0, 0, 0.3204], ["O", "4b", 0, 0.5, 0.4039], ["Te", "2a", 0, 0, 0.6625]], "relaxed_in": "r²SCAN", "before_relaxation": {"source": "a calculated one from the Open Quantum Materials Database", "space_group": "I4mm", "cell": {"a": 4.03, "c": 12.798}, "sites": [["La", "2a", 0, 0, 0], ["Gd", "2a", 0, 0, 0.3192], ["O", "4b", 0, 0.5, 0.4027], ["Te", "2a", 0, 0, 0.6596]]}}, "values": {"formation_energy_eV_per_atom": -3.233, "energy_above_hull_meV_per_atom": 13, "cohesive_energy_eV_per_atom": 6.41, "band_gap_eV": 2.09, "gap_is_direct": false, "least_direct_gap_eV": 2.27, "density_g_per_cm3": 7.17, "volume_Å3_per_atom": 21.12, "magnetic_order": "antiferromagnetic", "kind_of_order_is_decided_in_this_method": true, "net_moment_μB_per_formula_unit": 0.0, "formation_energy_with_spin_orbit_eV_per_atom": -3.229, "band_gap_with_spin_orbit_eV": 1.97, "dimensions_of_bonding": 3, "is_polar": true, "nearest_neighbours_Å": {"Gd–O": 2.29, "La–O": 2.37, "Gd–Te": 3.51}, "neighbours": {"La": "4 O at 2.37 Å and 4 Te at 3.55 Å [LaO₄Te₄ square antiprism]", "Gd": "4 O at 2.29 Å and 4 Te at 3.51 Å [GdO₄Te₄ square antiprism]", "O": "2 Gd at 2.29 Å and 2 La at 2.37 Å", "Te": "4 Gd at 3.51 Å and 4 La at 3.55 Å"}, "shortest_distances_of_other_pairs_Å": {"La–Gd": 3.68}, "lowest_mixture_of_other_formulas": [{"formula": "Gd2O2Te", "space_group": "I4/mmm", "share_of_atoms": 0.5, "formation_energy_eV_per_atom": -3.189, "structure_is_from": "the Materials Project"}, {"formula": "La2O2Te", "space_group": "I4/mmm", "share_of_atoms": 0.5, "formation_energy_eV_per_atom": -3.302, "structure_is_from": "the Materials Project"}], "energy_above_that_mixture_meV_per_atom": 13}, "notes_on_the_results": {"notes": ["Through its 4 O and 4 Te, La shares faces with 4 La and 1 Gd, edges with 8 Gd, and corners with 4 La and 4 Gd. Through its 4 O and 4 Te, Gd shares faces with 1 La and 4 Gd, edges with 8 La, and corners with 4 La and 4 Gd.", "The formation energy is relative to double hcp La, ferromagnetic hcp Gd, O₂ molecules and trigonal Te."]}, "run_times": {"relaxation_and_ground_state": ["The learned potential PET-OMat, first guess at the structure, which DFT may not use (5 atoms): 10 s on 4 vCPUs (AMD EPYC).", "r²SCAN single point, 8 runs (spin-polarised): from 4 s (5 atoms, 100 k-points, light settings) to 21 s (10 atoms, 200 k-points) on 4 vCPUs, summing to 78 s.", "r²SCAN relaxation (5 atoms, 100 k-points, spin-polarised, 6 steps): 9 s on 4 vCPUs (AMD EPYC).", "r²SCAN single point with band energies, 2 runs (10 atoms, 200 k-points, spin-polarised): 16 s (bands at 23 k-points) and 17 s (bands at 59 k-points) on 16 vCPUs (Intel Xeon).", "r²SCAN single point with band energies (10 atoms, 36 k-points, bands at 11 k-points, spin-polarised): 17 s on 4 vCPUs (Intel Xeon).", "r²SCAN+SOC single point with band energies, 2 runs (10 atoms, 36 k-points): 17 s (bands at 11 k-points) and 29 s (with a search for the band edges over many further k-points) on 16 vCPUs (Intel Xeon).", "Together these used 29 vCPU-minutes."]}}